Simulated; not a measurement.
{"formula": "NaLa6FeI12", "space_group": "R-3", "property": "orbital make-up of the electronic states", "method": {"name": "r²SCAN+rVV10, with Löwdin's projections of the states", "program": "our DFT code", "known_error": "In our tests on 61 crystals, our DFT code and VASP agreed within 0.05 eV on a centre and 1 point on a share nine times in ten, but another choice of orbitals often changes a share by 10 to 60% of itself, and typically moves a centre by 0.1 eV, or by 0.3 for an early metal's d and 0.7 for a metal's p."}, "notes": ["Our DFT code projects the states on free atoms' orbitals, made orthogonal by Löwdin's method, and our own script averages over energy, so counts and shares are approximate.", "The values leave out spin–orbit coupling.", "The remaining notes are on the crystal's structure and ground state.", "Without a U, the gap in r²SCAN+rVV10 of a compound with moments on an open d shell can be several times too narrow.", "r²SCAN+rVV10 can choose the wrong magnetic order, or give one to a crystal that really has none.", "r²SCAN puts the magnetic metals Cr, Fe and Co too low in energy beside many of their compounds, so this crystal's energy above the hull may be too high."], "values": {"filled_shells": null, "shares_of_the_band_edges_percent": null}, "structure": {"cell": {"a": 16.058, "c": 10.98}, "sites": [["Na", "3a", 0, 0, 0], ["La", "18f", 0.0452, 0.1614, 0.3494], ["Fe", "3b", 0, 0, 0.5], ["I", "18f", 0.0186, 0.5876, 0.1652], ["I", "18f", 0.0514, 0.1832, 0.8363]], "relaxed_in": "r²SCAN+rVV10", "starting_structure": "a calculated one from the Open Quantum Materials Database"}, "ground_state": {"method": "r²SCAN+rVV10", "program": "our DFT code", "energy_above_hull_meV_per_atom": 32, "magnetic_order": "antiferromagnetic", "kind_of_order_is_decided_in_this_method": false}, "notes_on_the_results": {"notes": ["A run for this analysis departs from the ground state's: a moment differs by 2.89 μB. So one of the two isn't converged, or they are in different states. For that reason its figures, which follow, don't count as the crystal's values. Filled states per atom, of the shells that this analysis covers, with their centre, and in brackets their mean energies around the 10% and the 90% mark: La 5d, 2.0 electrons at −2.22 eV (−7.59 to −0.04); La 4f, 0.2 electrons at −1.57 eV (−3.23 to −0.06); Fe 3d, 6.9 electrons at −0.90 eV (−1.43 to −0.11); I 5p, 5.3 electrons at −3.00 eV (−3.94 to −2.18). Energies are from the valence-band top, and states are counted down to −12 eV, or −17 for La 5d and I 5p. A shell may have gaps between its marks, and a little weight in a distant band can pull either one far out. The d shell of La is wide enough to take in part of its neighbours' states, so its count can be too high. The f shell of La is empty in the free atom, so what is counted in it is mixed in from other states, and depends much on the projection.", "A run for this analysis departs from the ground state's: a moment differs by 2.89 μB. So one of the two isn't converged, or they are in different states. For that reason its figures, which follow, don't count as the crystal's values. States within 0.3 eV of the valence-band top: 46% La 5d, 31% Fe 3d, 6% I 5p, 5% La 4f and 12% in other orbitals. The highest filled state itself is 68% La 5d, 9% I 5p, 5% La 4f and 17% in other orbitals. The d shell of La is wide enough to take in part of its neighbours' states, so its share can be too high. The f shell of La is empty in the free atom, so its share depends much on the projection. States within 0.3 eV of the conduction-band bottom: 73% La 5d, 7% La 4f, 6% I 5p, 1% Fe 3d and 14% in other orbitals. The lowest empty state itself is 75% La 5d, 5% I 5p, 5% La 4f and 14% in other orbitals. The analysis covers only La 5d, La 4f, Fe 3d and I 5p, so any other shell, such as the s of Na, La and Fe, counts among the other orbitals, however large its part."]}, "run_times": {"this_property": ["Our DFT code, r²SCAN+rVV10 single point with density of states (40 atoms, 3×3×3 k-mesh, 5×5×5 k-mesh for the density of states, spin-polarised): 6.0 min on 16 vCPUs (AMD EPYC)."]}}